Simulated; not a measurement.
{"property": "how strain changes a hop's barrier", "host": "polar Hf0.5Zr0.5O2 with its cations ordered", "formula": "HfZrO4", "defect": "an interstitial In", "symbol": "In_i", "method": "Plane-wave PAW DFT, in a supercell of 144 sites with one k-point away from Γ, Gaussian smearing of 0.01 eV and no symmetry, at 0 K and without vibrations, dispersion or spin–orbit coupling. The starts are the lowest form and the highest saddle of the lowest path for long-range travel that a search with elastic bands had found in r²SCAN, without strain and with an older build. r²SCAN relaxed the atoms to 0.005 eV/Å without strain, and to 0.01 at each strain of the series. The saddle, to twice those forces, came from a minimum-mode search that tested its curvature and order once but not its ends, and was mostly followed by relaxations across that mode and our own Newton steps along it. HSE06 and PBEsol each moved the atoms again, without strain. Each method has its own lattice and elastic constants, and its cutoff's middle is 570 eV in r²SCAN, 510 eV in HSE06 and 510 eV in PBEsol. Each relaxed cell was searched for lower electronic states. A strained one starts from the unstrained structure and magnetic order, so another form may come lower under strain. Dipoles come from the stress less the perfect supercell's, averaged over the defect's own symmetry. Charged formation energies have Kumagai and Oba's correction, with r²SCAN's static permittivity and its slope in the strain. Their dipoles take the band edge's own slope, in place of the program's estimated offset. A barrier is a plain difference of energies.", "known_error": "This kind missed its check against measurements. The main methods missed five measured migration volumes, all small, by 93% of their mean size on average. Only one was in a host with a gap, germanium, where r²SCAN has the right sign but over twice the size. No saddle's anisotropy was checked. A migration volume can depend on the supercell's size, mostly in oxides and Ge. In r²SCAN a larger supercell changed 13 of 77 migration volumes by over 10% and 0.5 Å³, with a median of 19% among those. Ten of them were among the 32 in oxides, and two among the five in Ge.", "definitions": "Strain and stress are positive in tension. The conventional cell's a lies along x and its b in the plane of x and y, and tensors are listed as xx, yy, zz, yz, xz and xy. The elastic dipole is minus the formation energy's slope in the strain, with the atoms' chemical potentials fixed. The relaxation volume is that energy's slope in the pressure, where 1 Å³ is 6.24 meV/GPa. It's the crystal's change of volume at a fixed number of sites. An atom's listed neighbours are only its nearest, and may leave out bonds that are over about a tenth longer. A charged defect's values depend on where its electrons go, and have the Fermi level tied to the valence band's top unless they name the conduction band. Where a strain splits either edge, dipoles and slopes take its mean. The barrier is the saddle's energy over the lowest form's, which needn't lie beside it, and leaves out the defect's formation. The migration dipole is the saddle's less the mean over the lowest form's orientations, and a positive migration volume means that pressure raises the barrier. Under biaxial strain the crystal is a film on the named plane with a free face, and under uniaxial stress a bar along the named direction with free sides, both by linear elasticity.", "notes": ["In the search its energy depended noticeably on the supercell's size.", "Another saddle on the path lay within 0.15 eV of this one, and could become the highest under strain.", "Another form lay within 0.15 eV of the lowest, and could fall below it under strain.", "This charge needn't be the stable one at a given Fermi level.", "Without strain, one such path runs only along one line, or any equivalent one, and the search found none as low that spreads further.", "The series has no value for the saddle at a biaxial strain of -2%, since the search left this saddle."], "host_crystal": {"space_group": "Pc", "a_b_c_Å": {"r²SCAN": [5.265, 5.051, 5.078], "HSE06": [5.256, 5.046, 5.072], "PBEsol": [5.242, 5.034, 5.056]}, "β_in_r²SCAN_degrees": 90.2, "volume_per_atom_Å3": {"r²SCAN": 11.25, "HSE06": 11.21, "PBEsol": 11.12}, "bulk_modulus_GPa": {"r²SCAN": 214, "HSE06": 215, "PBEsol": 215}, "elastic_constants_in_r²SCAN_GPa": {"C11": 374, "C12": 143, "C13": 108, "C15": -1, "C22": 404, "C23": 130, "C25": 3, "C33": 395, "C35": 2, "C44": 92, "C46": -2, "C55": 89, "C66": 130}, "band_gap_eV": {"r²SCAN": 4.47, "HSE06": 5.63, "PBEsol": 3.93}, "gap_under_pressure_meV_per_GPa": {"r²SCAN": 13.0, "HSE06": 10.9, "PBEsol": 14.0}}, "lowest_form": {"charge": 3, "net_spin_μB": 0, "structure_in_r²SCAN": {"point_group_within_0.1_Å": "1", "in_words": "One In lies between the sites, with 6 O at 2.01 to 2.17 Å, 3 Hf at 2.77 to 2.84 Å and 1 Zr at 2.84 Å. The host's other largest moves are Zr by 0.53 Å, Hf by 0.43 Å, O by 0.41 Å and O by 0.41 Å.", "nearest_atoms_Å": ["In 0.00 0.00 0.00", "O -1.31 -1.04 -1.11", "O 1.29 1.37 0.87", "O 0.14 -1.48 1.49", "O 0.58 1.30 -1.57", "O -1.38 1.33 0.96", "O 1.44 -1.37 -0.87", "Hf 2.75 0.21 -0.21", "Hf -0.37 -2.79 -0.29", "Zr -0.68 -0.01 2.76", "Hf -0.29 2.82 -0.18"]}, "Bader_charges_and_volumes_in_r²SCAN": "In +1.84 e and 9.8 Å³; the perfect host's Hf +2.73 e and 9.8 Å³; the perfect host's O -1.36 e and 12.0 Å³; the perfect host's Zr +2.70 e and 9.9 Å³", "elastic_dipole_eV": {"r²SCAN": [46.4, 27.6, 29.5, -3.0, -4.6, 1.5], "HSE06": [48.9, 27.9, 31.0, -2.9, -4.4, 1.5], "PBEsol": [39.5, 24.9, 26.4, -2.8, -5.2, 1.6]}, "relaxation_volume_Å3": {"r²SCAN": 26.2, "HSE06": 27.5, "PBEsol": 22.6}, "relaxation_volume_with_the_Fermi_level_at_the_conduction_band_Å3": {"r²SCAN": 32.5, "HSE06": 32.8, "PBEsol": 29.4}}, "saddle": {"charge": 3, "net_spin_μB": 0, "structure_in_r²SCAN": {"point_group_within_0.1_Å": "1", "in_words": "One In lies between the sites, with 2 O at 1.97 to 1.99 Å, 3 O at 2.14 to 2.32 Å, 1 Zr at 2.62 Å and 1 Hf at 2.64 Å. One O has 1 In at 1.97 Å, 1 Zr at 2.10 Å and 2 Hf at 2.20 Å, and lies 0.90 Å from a site of O, which in the perfect crystal has 4 neighbours at a mean 2.19 Å. The host's other largest moves are Zr by 0.92 Å, O by 0.65 Å, O by 0.55 Å and Hf by 0.52 Å.", "nearest_atoms_Å": ["O 0.41 0.86 -0.28", "In -0.41 -0.86 0.28", "O -1.20 -2.57 0.89", "Zr 0.93 1.90 1.47", "O 1.55 -1.66 0.62", "Hf -1.37 1.74 -1.22", "Hf 1.55 -0.58 -1.49", "O -2.32 0.28 0.07", "O -0.58 0.16 2.35", "Zr -2.48 -0.98 1.86", "O -2.47 -1.73 3.69", "Hf -4.40 -0.85 4.25"]}, "Bader_charges_and_volumes_in_r²SCAN": "In +1.81 e and 10.8 Å³; O -1.28 e and 10.0 Å³", "elastic_dipole_eV": {"r²SCAN": [47.0, 26.3, 28.9, -7.4, -15.4, -0.5], "HSE06": [49.0, 26.5, 30.3, -7.1, -16.3, -0.3], "PBEsol": [42.8, 24.4, 26.6, -7.3, -14.3, -0.7]}, "relaxation_volume_Å3": {"r²SCAN": 26.1, "HSE06": 27.3, "PBEsol": 23.4}, "relaxation_volume_with_the_Fermi_level_at_the_conduction_band_Å3": {"r²SCAN": 32.3, "HSE06": 32.5, "PBEsol": 30.2}}, "hop": {"largest_moves_between_its_ends": "In by (-1.6, 0.0, -2.5) Å", "barrier_eV": {"r²SCAN": 2.27, "HSE06": 2.32, "PBEsol": 2.1}, "migration_dipole_eV": {"r²SCAN": [0.7, -1.2, -0.5, -7.4, -10.8, -0.5], "HSE06": [0.2, -1.2, -0.5, -7.1, -11.9, -0.3], "PBEsol": [3.4, -0.4, 0.3, -7.3, -9.1, -0.7]}, "migration_volume_Å3": {"r²SCAN": -0.1, "HSE06": -0.2, "PBEsol": 0.9}, "slopes_of_the_barrier": {"meV_per_%_of_biaxial_strain": {"(0 0 1)": {"r²SCAN": 3, "HSE06": 6, "PBEsol": -27}}, "meV_per_%_of_strain_under_uniaxial_stress": {"[1 0 0]": {"r²SCAN": -8, "HSE06": -5, "PBEsol": -32}}}, "classical_rates_with_an_assumed_prefactor_of_1e13_per_s": {"at_400_°C": {"log10_of_hops_per_s": {"r²SCAN": -4.0, "HSE06": -4.4, "PBEsol": -2.7}, "factor_at_1_GPa_of_pressure": {"r²SCAN": 1.0, "HSE06": 1.0, "PBEsol": 0.91}, "range_of_the_methods_in_decades": 1.7}}}, "agreement_of_the_methods": "Each of the defect's volumes and slopes has 3 methods. Of the 7 that aren't close to zero, they differ on the sign of 2 (the migration volume and the biaxial slope for the barrier on (0 0 1)), and their range is a median 18% of the largest size.", "series_in_r²SCAN": {"hydrostatic_pressure": {"volume_change_%": [-1.5, 0.0, 1.5], "pressure_GPa": [3.35, 0.0, -3.07], "lowest_form": {"mean_distance_from_In_to_its_6_nearest_O_Å": [2.103, 2.103, 2.107]}, "saddle": {"mean_distance_from_In_to_its_3_nearest_O_Å": [2.03, 2.034, 2.037]}, "barrier_eV": [2.286, 2.275, 2.29]}, "biaxial_strain_on_(0 0 1)": {"strain_%": [-2.0, -1.0, 0.0, 1.0, 2.0], "stress_GPa": [-10.07, -4.84, 0.0, 4.34, 8.03], "volume_change_per_unit_strain": 1.4, "lowest_form": {"mean_distance_from_In_to_its_6_nearest_O_Å": [2.108, 2.106, 2.103, 2.106, 2.111]}, "saddle": {"mean_distance_from_In_to_its_3_nearest_O_Å": [null, 2.03, 2.034, 2.041, 2.048]}, "barrier_eV": [null, 2.28, 2.275, 2.285, 2.292]}, "uniaxial_stress_along_[1 0 0]": {"strain_%": [-1.0, 0.0, 1.0], "stress_GPa": [-3.23, 0.0, 3.01], "volume_change_per_unit_strain": 0.53, "lowest_form": {"mean_distance_from_In_to_its_6_nearest_O_Å": [2.109, 2.103, 2.101]}, "saddle": {"mean_distance_from_In_to_its_3_nearest_O_Å": [2.033, 2.034, 2.033]}, "barrier_eV": [2.291, 2.275, 2.272]}}, "run_times": ["r²SCAN relaxation and search for lower states of the perfect supercell, in the DFT code (144 atoms): 185 s on 8 vCPUs (AMD EPYC).", "r²SCAN relaxation and search for lower states, in the DFT code (145 atoms): 243 s on 8 vCPUs (AMD EPYC).", "r²SCAN relaxations and searches for lower states under strain of the perfect supercell, in the DFT code, 3 runs (144 atoms): 378 to 863 s each on 8 vCPUs (AMD EPYC).", "r²SCAN relaxations and searches for lower states under strain, in the DFT code (145 atoms): 3,055 s on 8 vCPUs (Intel Xeon).", "r²SCAN saddle search and search for lower states, in the DFT code (145 atoms): 1,015 s on 8 vCPUs (AMD EPYC).", "r²SCAN saddle searches and searches for lower states under strain, in the DFT code (145 atoms): 3,107 s on 8 vCPUs (AMD EPYC).", "HSE06 relaxation and search for lower states of the perfect supercell, in the DFT code (144 atoms): 38 s on one H100.", "HSE06 relaxation and search for lower states, in the DFT code (145 atoms): 36 s on one H200.", "HSE06 saddle search and search for lower states, in the DFT code (145 atoms): 44 s on one H200.", "PBEsol relaxation and search for lower states of the perfect supercell, in the DFT code (144 atoms): 92 s on 8 vCPUs (AMD EPYC).", "PBEsol relaxation and search for lower states, in the DFT code (145 atoms): 351 s on 8 vCPUs (Intel Xeon).", "PBEsol saddle search and search for lower states, in the DFT code (145 atoms): 364 s on 8 vCPUs (Intel Xeon)."]}